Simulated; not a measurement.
{"material": "amorphous Zr₀.₇La₀.₃O₁.₈₅ on Si", "family": "amorphous insulators on silicon, germanium and other cubic channels", "design": {"channel": "Si", "host": "Zr", "guest": "La", "share": 0.3, "nitrogen": 0}, "what": "one periodic stack of amorphous Zr₀.₇La₀.₃O₁.₈₅ and Si(001), with two interfaces", "formula": "La12Zr28O90Si88", "method": "A stack is periodic, with two abrupt interfaces on Si(001), and has no native oxide, interlayer, hydrogen or fixed charge. The insulator has just enough extra anions to take the electrons of the faces' cut bonds. The insulator was melted and quenched between the faces by the learned potential PET-MAD, with every mass set to 25 u, under restraints that keep the channel whole, its back bonds free of anions, the anions apart and the film unpolarised. Then r²SCAN relaxed it for up to about eight steps at one k-point, with the channel's inner planes held, and lined up the two sides by the potentials at their atoms. The insulator's edges are medians over 6 cells of the glass alone, which PET-MAD quenched and r²SCAN relaxed. They are from PBE0 with 1/ε∞ of exact exchange, in one snapshot of PET-MAD's zero-point and 300 K vibrations. The channel's edges are HSE06's at r²SCAN's lattice, with the valence edge raised as spin–orbit coupling raises r²SCAN's. The code is our DFT code, but for the channel's lattice and spin–orbit shift and the glass's ε∞, which are VASP's.", "check_against_measurements": {"summary": "This method failed its check, against internal photoemission from one group on 12 channels and photoemission from seven groups on silicon. Between channels, a change in the insulator's conduction edge over the channel's valence edge was 0.68 eV off (root mean square), where 0.5 was allowed and predicting no change gives 0.70. A change of insulator was 0.69 eV off for electrons, against 0.64, and 0.87 for holes, against 0.92. Without silica, both were about twice as far off as predicting no change. Against internal photoemission, the conduction edges of insulators other than silica lay 0.5 eV too low on silicon, on average, and 0.5 eV too high on germanium. Barriers for holes were 0.7 eV too high on average, and Al₂O₃'s and HfO₂'s on silicon 0.9 to 2.3 eV too high. Nine of the alloy channels weren't compared, SiGe among them. The channel's gap, which the barrier for electrons subtracts, is unchecked, as are the density, the permittivity and the bonds.", "properties": {}}, "caveats": ["The potential feels no long-range field, and it sets where the ions near the interface end up, and so the interface's dipole. Melting eight pairs again in r²SCAN moved their mean barriers by up to 0.7 eV, and the standard errors leave that out.", "A stack has a gap if r²SCAN gives it over 0.3 eV at its one k-point. The others are averaged in, and the mean is unsound if they are the majority.", "By our own rule, a cell is partly crystallised if its cations' strongest Bragg peak is over half a perfect crystal's. Glassy ones have 0.15 to 0.4 of it, and some lie between.", "The hybrid's gaps of these glasses can miss those of real films by about 2 eV either way. Silica's is 9.9 eV against a measured 8.9 (Afanas'ev and Stesmans, 2000)."], "why_null": "On silicon, melts by this potential put the conduction edges of Al₂O₃, AlN and ZrO₂ 0.9 to 1.7 eV below those from internal photoemission, so such melts' barriers are left null where the cations are mostly Al or mostly Zr.", "against_photoemission": "This very pair wasn't compared. In the check's ZrO₂ on Si, the insulator's conduction edge over the channel's valence edge is 0.57 eV below the median of 3 series of measurements (whose values span 1.0 eV), and the barrier for holes is 0.30 eV above the median of 3 series of measurements (whose values span 0.6 eV). This design may miss by another amount.", "this_stack": {"electron_barrier_ev": null, "hole_barrier_ev": null, "r2scan_gap_at_one_k_point_ev": 1.215}, "mean_of_all_stacks": {"electron_barrier_ev": null, "hole_barrier_ev": null, "percent_with_a_gap": 80.0}, "partly_crystallised": false, "strongest_bragg_peak_of_the_cations": 0.227, "mean_atom_of_the_channel_faces": {"bonds_to_insulator_anions": 2.0, "bonds_to_insulator_cations": 0.0, "bonds_along_the_face": 0.0, "share_with_under_four_bonds": 0.0}, "largest_force_left_ev_angstrom": 0.122, "quench_ps": 13.8, "structure_from_learned_potential": {"lattice_angstrom": [[10.88, 0.0, 0.0], [0.0, 10.88, 0.0], [0.0, 0.0, 30.981]], "sites_fractional": [["Si", 0.9922, 0.0051, 0.4297], ["Si", 0.202, 0.1992, 0.4437], ["Si", 0.9628, 0.4694, 0.441], ["Si", 0.261, 0.7783, 0.4373], ["Si", 0.4682, 0.9838, 0.4402], ["Si", 0.7383, 0.2798, 0.442], ["Si", 0.4936, 0.5032, 0.444], ["Si", 0.7945, 0.7972, 0.4422], ["Si", 0.1158, 0.3645, 0.4006], ["Si", 0.3625, 0.1246, 0.3963], ["Si", 0.1241, 0.8789, 0.3906], ["Si", 0.3691, 0.6255, 0.3984], ["Si", 0.6177, 0.3913, 0.3941], ["Si", 0.8546, 0.1355, 0.3959], ["Si", 0.6276, 0.8808, 0.4001], ["Si", 0.8753, 0.6308, 0.3984], ["Si", 0.9944, 0.2487, 0.3522], ["Si", 0.2511, 0.0012, 0.3489], ["Si", 0.9997, 0.7462, 0.3508], ["Si", 0.2452, 0.4952, 0.3548], ["Si", 0.4966, 0.2518, 0.3531], ["Si", 0.7442, 0.0008, 0.3517], ["Si", 0.5013, 0.7494, 0.3544], ["Si", 0.7519, 0.5069, 0.3515], ["Si", 0.125, 0.125, 0.3073], ["Si", 0.375, 0.375, 0.3073], ["Si", 0.125, 0.625, 0.3073], ["Si", 0.375, 0.875, 0.3073], ["Si", 0.625, 0.125, 0.3073], ["Si", 0.875, 0.375, 0.3073], ["Si", 0.625, 0.625, 0.3073], ["Si", 0.875, 0.875, 0.3073], ["Si", 0.0, 0.0, 0.2634], ["Si", 0.25, 0.25, 0.2634], ["Si", 0.0, 0.5, 0.2634], ["Si", 0.25, 0.75, 0.2634], ["Si", 0.5, 0.0, 0.2634], ["Si", 0.75, 0.25, 0.2634], ["Si", 0.5, 0.5, 0.2634], ["Si", 0.75, 0.75, 0.2634], ["Si", 0.125, 0.375, 0.2195], ["Si", 0.375, 0.125, 0.2195], ["Si", 0.125, 0.875, 0.2195], ["Si", 0.375, 0.625, 0.2195], ["Si", 0.625, 0.375, 0.2195], ["Si", 0.875, 0.125, 0.2195], ["Si", 0.625, 0.875, 0.2195], ["Si", 0.875, 0.625, 0.2195], ["Si", 0.0, 0.25, 0.1756], ["Si", 0.25, 0.0, 0.1756], ["Si", 0.0, 0.75, 0.1756], ["Si", 0.25, 0.5, 0.1756], ["Si", 0.5, 0.25, 0.1756], ["Si", 0.75, 0.0, 0.1756], ["Si", 0.5, 0.75, 0.1756], ["Si", 0.75, 0.5, 0.1756], ["Si", 0.125, 0.125, 0.1317], ["Si", 0.375, 0.375, 0.1317], ["Si", 0.125, 0.625, 0.1317], ["Si", 0.375, 0.875, 0.1317], ["Si", 0.625, 0.125, 0.1317], ["Si", 0.875, 0.375, 0.1317], ["Si", 0.625, 0.625, 0.1317], ["Si", 0.875, 0.875, 0.1317], ["Si", 0.9993, 0.0019, 0.0892], ["Si", 0.2535, 0.2491, 0.0872], ["Si", 0.0026, 0.497, 0.0873], ["Si", 0.2533, 0.747, 0.0877], ["Si", 0.4997, 0.9992, 0.0856], ["Si", 0.7505, 0.2513, 0.0863], ["Si", 0.5064, 0.4957, 0.0875], ["Si", 0.7458, 0.7524, 0.0879], ["Si", 0.1321, 0.3761, 0.0424], ["Si", 0.377, 0.1256, 0.0411], ["Si", 0.1229, 0.8733, 0.0474], ["Si", 0.3848, 0.6243, 0.0448], ["Si", 0.6302, 0.3739, 0.04], ["Si", 0.8817, 0.13, 0.0436], ["Si", 0.6222, 0.8733, 0.0404], ["Si", 0.872, 0.6229, 0.0468], ["Si", 0.0339, 0.2263, 0.9989], ["Si", 0.229, 0.0084, 0.0032], ["Si", 0.9765, 0.7678, 0.0059], ["Si", 0.2824, 0.4851, 0.0011], ["Si", 0.4833, 0.2706, 0.9959], ["Si", 0.7728, 0.9864, 0.0027], ["Si", 0.5224, 0.7198, 0.996], ["Si", 0.7426, 0.5205, 0.9979], ["O", 0.934, 0.092, 0.8956], ["O", 0.2634, 0.2219, 0.4915], ["O", 0.3708, 0.3688, 0.9875], ["O", 0.2429, 0.3446, 0.589], ["O", 0.5393, 0.8003, 0.5447], ["O", 0.49, 0.0504, 0.4883], ["La", 0.1454, 0.1904, 0.5577], ["O", 0.2841, 0.932, 0.6876], ["O", 0.5722, 0.8688, 0.8257], ["O", 0.3715, 0.3587, 0.8236], ["Zr", 0.3404, 0.6241, 0.8981], ["O", 0.4903, 0.1824, 0.7613], ["O", 0.5563, 0.5787, 0.483], ["O", 0.4226, 0.384, 0.464], ["O", 0.2314, 0.1652, 0.7554], ["O", 0.0159, 0.7163, 0.959], ["O", 0.2646, 0.716, 0.6344], ["O", 0.0877, 0.1558, 0.8343], ["O", 0.7919, 0.9165, 0.6312], ["La", 0.9422, 0.0348, 0.7013], ["O", 0.0339, 0.867, 0.6631], ["O", 0.0027, 0.2722, 0.6766], ["O", 0.0888, 0.0977, 0.4586], ["O", 0.7562, 0.4848, 0.5338], ["Zr", 0.6579, 0.1409, 0.9066], ["O", 0.5257, 0.9834, 0.9088], ["O", 0.4377, 0.4663, 0.9042], ["La", 0.0311, 0.5093, 0.9286], ["O", 0.5136, 0.1905, 0.8614], ["Zr", 0.6507, 0.2015, 0.7256], ["O", 0.8208, 0.8483, 0.7255], ["La", 0.5926, 0.823, 0.716], ["O", 0.7696, 0.1317, 0.6797], ["O", 0.4734, 0.7421, 0.9472], ["Zr", 0.7402, 0.48, 0.7521], ["O", 0.3236, 0.6201, 0.8255], ["O", 0.903, 0.9014, 0.4539], ["O", 0.7453, 0.2872, 0.881], ["O", 0.3449, 0.0086, 0.8334], ["O", 0.9214, 0.5165, 0.8641], ["Zr", 0.2431, 0.5228, 0.6082], ["O", 0.1893, 0.3273, 0.8781], ["O", 0.8782, 0.8797, 0.9902], ["O", 0.5277, 0.2388, 0.9466], ["O", 0.9507, 0.3769, 0.582], ["O", 0.4896, 0.6921, 0.6688], ["Zr", 0.452, 0.7388, 0.6054], ["O", 0.8401, 0.6404, 0.778], ["La", 0.7112, 0.5019, 0.8784], ["Zr", 0.4868, 0.9776, 0.5528], ["La", 0.8585, 0.1885, 0.8242], ["O", 0.6962, 0.6203, 0.7052], ["O", 0.3135, 0.8809, 0.5721], ["La", 0.1933, 0.3413, 0.7052], ["O", 0.7482, 0.7475, 0.4876], ["O", 0.1453, 0.9759, 0.8864], ["Zr", 0.1912, 0.9144, 0.6303], ["O", 0.0701, 0.8474, 0.5775], ["Zr", 0.3874, 0.301, 0.8906], ["O", 0.9161, 0.642, 0.6483], ["Zr", 0.9159, 0.7933, 0.6117], ["Zr", 0.6513, 0.044, 0.6347], ["Zr", 0.2018, 0.7434, 0.5454], ["La", 0.8034, 0.8616, 0.8037], ["Zr", 0.909, 0.6811, 0.714], ["O", 0.2171, 0.8364, 0.7846], ["O", 0.4139, 0.4574, 0.6374], ["La", 0.064, 0.609, 0.8153], ["O", 0.7788, 0.2967, 0.7634], ["Zr", 0.3874, 0.8103, 0.8098], ["O", 0.6972, 0.0609, 0.7703], ["Zr", 0.1197, 0.9648, 0.8172], ["Zr", 0.1016, 0.1666, 0.9033], ["Zr", 0.9336, 0.5312, 0.5457], ["Zr", 0.4605, 0.2477, 0.5039], ["Zr", 0.371, 0.074, 0.7197], ["O", 0.0096, 0.5188, 0.4878], ["O", 0.3463, 0.208, 0.6719], ["O", 0.5125, 0.9191, 0.619], ["O", 0.5944, 0.6154, 0.5971], ["O", 0.6385, 0.0727, 0.5683], ["O", 0.6194, 0.4861, 0.8018], ["O", 0.9984, 0.8314, 0.8365], ["O", 0.1586, 0.6229, 0.8834], ["O", 0.2928, 0.155, 0.9185], ["O", 0.7114, 0.0494, 0.852], ["O", 0.3425, 0.6291, 0.5627], ["La", 0.7204, 0.3024, 0.5692], ["O", 0.3636, 0.8054, 0.8773], ["O", 0.1258, 0.4936, 0.6571], ["O", 0.6549, 0.2493, 0.4851], ["O", 0.5408, 0.6464, 0.8684], ["O", 0.9, 0.4852, 0.7139], ["O", 0.1419, 0.0821, 0.6165], ["O", 0.0179, 0.2857, 0.9507], ["O", 0.5118, 0.3391, 0.5555], ["O", 0.1929, 0.742, 0.4824], ["O", 0.7503, 0.4331, 0.6343], ["O", 0.806, 0.4883, 0.9523], ["Zr", 0.6569, 0.6497, 0.5313], ["O", 0.7657, 0.7868, 0.8848], ["Zr", 0.5384, 0.0613, 0.8118], ["O", 0.3687, 0.8759, 0.4529], ["Zr", 0.3398, 0.9787, 0.9035], ["O", 0.8453, 0.6909, 0.563], ["O", 0.0755, 0.6748, 0.7381], ["O", 0.2853, 0.9307, 0.964], ["O", 0.448, 0.9409, 0.7608], ["O", 0.461, 0.6968, 0.7618], ["Zr", 0.4175, 0.2747, 0.6142], ["La", 0.271, 0.6979, 0.7119], ["La", 0.9485, 0.8807, 0.9104], ["O", 0.1025, 0.5981, 0.5698], ["O", 0.3763, 0.1406, 0.5639], ["O", 0.611, 0.3926, 0.711], ["O", 0.1075, 0.4008, 0.7821], ["O", 0.3302, 0.492, 0.7376], ["O", 0.734, 0.0452, 0.957], ["O", 0.5502, 0.0445, 0.6922], ["Zr", 0.2068, 0.2813, 0.8095], ["O", 0.5882, 0.2279, 0.6302], ["O", 0.1203, 0.1048, 0.9831], ["Zr", 0.9355, 0.4269, 0.6528], ["O", 0.6349, 0.622, 0.9875], ["Zr", 0.5994, 0.5226, 0.6588], ["Zr", 0.5859, 0.8077, 0.8909], ["Zr", 0.435, 0.5144, 0.7899], ["O", 0.9699, 0.0127, 0.7791], ["O", 0.245, 0.5527, 0.9566], ["O", 0.8575, 0.3664, 0.4552]]}, "structure_after_r2scan": {"lattice_angstrom": [[10.88, 0.0, 0.0], [0.0, 10.88, 0.0], [0.0, 0.0, 30.981]], "sites_fractional": [["Si", 0.993, 0.0055, 0.4286], ["Si", 0.2031, 0.1977, 0.4427], ["Si", 0.9648, 0.4692, 0.4394], ["Si", 0.2617, 0.7788, 0.4357], ["Si", 0.4701, 0.9823, 0.4391], ["Si", 0.7408, 0.2795, 0.4402], ["Si", 0.4948, 0.5011, 0.4426], ["Si", 0.7965, 0.7968, 0.4408], ["Si", 0.1172, 0.3637, 0.4], ["Si", 0.3644, 0.1244, 0.3958], ["Si", 0.1246, 0.8796, 0.3899], ["Si", 0.3691, 0.6247, 0.3982], ["Si", 0.6194, 0.3917, 0.3934], ["Si", 0.8549, 0.135, 0.3953], ["Si", 0.6291, 0.8804, 0.3996], ["Si", 0.8769, 0.6312, 0.3977], ["Si", 0.9947, 0.2482, 0.3518], ["Si", 0.2519, 0.0014, 0.3484], ["Si", 0.0006, 0.7464, 0.3502], ["Si", 0.246, 0.4948, 0.3541], ["Si", 0.4977, 0.2524, 0.3526], ["Si", 0.7449, 0.0005, 0.3511], ["Si", 0.5016, 0.749, 0.354], ["Si", 0.7532, 0.5072, 0.3509], ["Si", 0.125, 0.125, 0.3073], ["Si", 0.375, 0.375, 0.3073], ["Si", 0.125, 0.625, 0.3073], ["Si", 0.375, 0.875, 0.3073], ["Si", 0.625, 0.125, 0.3073], ["Si", 0.875, 0.375, 0.3073], ["Si", 0.625, 0.625, 0.3073], ["Si", 0.875, 0.875, 0.3073], ["Si", 0.0, 0.0, 0.2634], ["Si", 0.25, 0.25, 0.2634], ["Si", 0.0, 0.5, 0.2634], ["Si", 0.25, 0.75, 0.2634], ["Si", 0.5, 0.0, 0.2634], ["Si", 0.75, 0.25, 0.2634], ["Si", 0.5, 0.5, 0.2634], ["Si", 0.75, 0.75, 0.2634], ["Si", 0.125, 0.375, 0.2195], ["Si", 0.375, 0.125, 0.2195], ["Si", 0.125, 0.875, 0.2195], ["Si", 0.375, 0.625, 0.2195], ["Si", 0.625, 0.375, 0.2195], ["Si", 0.875, 0.125, 0.2195], ["Si", 0.625, 0.875, 0.2195], ["Si", 0.875, 0.625, 0.2195], ["Si", 0.0, 0.25, 0.1756], ["Si", 0.25, 0.0, 0.1756], ["Si", 0.0, 0.75, 0.1756], ["Si", 0.25, 0.5, 0.1756], ["Si", 0.5, 0.25, 0.1756], ["Si", 0.75, 0.0, 0.1756], ["Si", 0.5, 0.75, 0.1756], ["Si", 0.75, 0.5, 0.1756], ["Si", 0.125, 0.125, 0.1317], ["Si", 0.375, 0.375, 0.1317], ["Si", 0.125, 0.625, 0.1317], ["Si", 0.375, 0.875, 0.1317], ["Si", 0.625, 0.125, 0.1317], ["Si", 0.875, 0.375, 0.1317], ["Si", 0.625, 0.625, 0.1317], ["Si", 0.875, 0.875, 0.1317], ["Si", 0.9992, 0.0016, 0.0889], ["Si", 0.2543, 0.2485, 0.0872], ["Si", 0.0031, 0.4963, 0.0875], ["Si", 0.2531, 0.7468, 0.0879], ["Si", 0.4996, 0.9989, 0.086], ["Si", 0.7511, 0.2508, 0.0862], ["Si", 0.5066, 0.4952, 0.0874], ["Si", 0.7465, 0.7513, 0.0879], ["Si", 0.1319, 0.3753, 0.0423], ["Si", 0.377, 0.1241, 0.0409], ["Si", 0.1224, 0.8715, 0.0472], ["Si", 0.3833, 0.6234, 0.0447], ["Si", 0.6305, 0.3728, 0.0395], ["Si", 0.8809, 0.1295, 0.0428], ["Si", 0.621, 0.8722, 0.0406], ["Si", 0.8726, 0.621, 0.0467], ["Si", 0.035, 0.2252, 0.9986], ["Si", 0.2284, 0.0071, 0.0035], ["Si", 0.977, 0.7653, 0.0058], ["Si", 0.2833, 0.4823, 0.001], ["Si", 0.4835, 0.2681, 0.9958], ["Si", 0.7719, 0.9837, 0.0029], ["Si", 0.522, 0.7183, 0.9967], ["Si", 0.7418, 0.5206, 0.9979], ["O", 0.9328, 0.0949, 0.8954], ["O", 0.2636, 0.2197, 0.4909], ["O", 0.3722, 0.367, 0.9871], ["O", 0.2485, 0.343, 0.5872], ["O", 0.5446, 0.7973, 0.5434], ["O", 0.4954, 0.047, 0.4872], ["La", 0.1377, 0.1967, 0.5562], ["O", 0.2888, 0.9276, 0.6858], ["O", 0.5715, 0.8598, 0.8252], ["O", 0.369, 0.3518, 0.8209], ["Zr", 0.3427, 0.6172, 0.898], ["O", 0.49, 0.1759, 0.7612], ["O", 0.5579, 0.5761, 0.4817], ["O", 0.424, 0.3804, 0.4622], ["O", 0.2302, 0.1591, 0.7526], ["O", 0.0143, 0.7176, 0.958], ["O", 0.2691, 0.7118, 0.6326], ["O", 0.0875, 0.1474, 0.8338], ["O", 0.8036, 0.9207, 0.6305], ["La", 0.9415, 0.0249, 0.7006], ["O", 0.0414, 0.8628, 0.6618], ["O", 0.0048, 0.2682, 0.6737], ["O", 0.0896, 0.0969, 0.4578], ["O", 0.7614, 0.4831, 0.5314], ["Zr", 0.6563, 0.1347, 0.9063], ["O", 0.5225, 0.9807, 0.9077], ["O", 0.4357, 0.457, 0.9036], ["La", 0.0317, 0.5089, 0.9285], ["O", 0.5143, 0.1841, 0.8596], ["Zr", 0.6511, 0.1963, 0.7264], ["O", 0.8175, 0.8418, 0.7242], ["La", 0.5889, 0.8169, 0.7149], ["O", 0.7719, 0.1291, 0.6806], ["O", 0.4713, 0.7423, 0.948], ["Zr", 0.7388, 0.4747, 0.7514], ["O", 0.3317, 0.6138, 0.8254], ["O", 0.9042, 0.9019, 0.4529], ["O", 0.7406, 0.2812, 0.8792], ["O", 0.3432, 0.0001, 0.833], ["O", 0.921, 0.5111, 0.8639], ["Zr", 0.2485, 0.5199, 0.6068], ["O", 0.1893, 0.3204, 0.8763], ["O", 0.8776, 0.8768, 0.9911], ["O", 0.5292, 0.2342, 0.9466], ["O", 0.9539, 0.3696, 0.5789], ["O", 0.4927, 0.6858, 0.6669], ["Zr", 0.4577, 0.7355, 0.6038], ["O", 0.8394, 0.6335, 0.7772], ["La", 0.7116, 0.4968, 0.8786], ["Zr", 0.4955, 0.9753, 0.552], ["La", 0.8564, 0.1805, 0.824], ["O", 0.6969, 0.6148, 0.704], ["O", 0.3215, 0.876, 0.5713], ["La", 0.1927, 0.3367, 0.7036], ["O", 0.7522, 0.7448, 0.4863], ["O", 0.1422, 0.9704, 0.8873], ["Zr", 0.1973, 0.9117, 0.6279], ["O", 0.0776, 0.8399, 0.5766], ["Zr", 0.3861, 0.2941, 0.8879], ["O", 0.9167, 0.64, 0.6473], ["Zr", 0.9214, 0.7913, 0.6105], ["Zr", 0.6576, 0.0428, 0.6342], ["Zr", 0.2089, 0.7393, 0.5435], ["La", 0.8019, 0.853, 0.8033], ["Zr", 0.9056, 0.6743, 0.7131], ["O", 0.2137, 0.8274, 0.7851], ["O", 0.4185, 0.4511, 0.6357], ["La", 0.0614, 0.5999, 0.8147], ["O", 0.7773, 0.2936, 0.7643], ["Zr", 0.3858, 0.8042, 0.809], ["O", 0.6976, 0.0562, 0.7708], ["Zr", 0.1163, 0.9547, 0.8182], ["Zr", 0.1031, 0.1641, 0.9033], ["Zr", 0.9382, 0.5288, 0.544], ["Zr", 0.4618, 0.2447, 0.5022], ["Zr", 0.3722, 0.0697, 0.7184], ["O", 0.0135, 0.5172, 0.4861], ["O", 0.3464, 0.2023, 0.6701], ["O", 0.5229, 0.9141, 0.6184], ["O", 0.5988, 0.611, 0.5956], ["O", 0.6483, 0.0691, 0.5674], ["O", 0.6158, 0.487, 0.8002], ["O", 0.9938, 0.8249, 0.8378], ["O", 0.1616, 0.6139, 0.8816], ["O", 0.2947, 0.1489, 0.9171], ["O", 0.7123, 0.0394, 0.8526], ["O", 0.3486, 0.6254, 0.5615], ["La", 0.7205, 0.3013, 0.5669], ["O", 0.3652, 0.7987, 0.8768], ["O", 0.1273, 0.4902, 0.655], ["O", 0.6582, 0.2472, 0.4835], ["O", 0.5433, 0.6395, 0.8721], ["O", 0.8982, 0.4785, 0.712], ["O", 0.1448, 0.0771, 0.6126], ["O", 0.0224, 0.2857, 0.9502], ["O", 0.5135, 0.3359, 0.5536], ["O", 0.1939, 0.7404, 0.4807], ["O", 0.7531, 0.4281, 0.6323], ["O", 0.8058, 0.4874, 0.9522], ["Zr", 0.6606, 0.6464, 0.5296], ["O", 0.7639, 0.7794, 0.8851], ["Zr", 0.5377, 0.0534, 0.8114], ["O", 0.3699, 0.8753, 0.4517], ["Zr", 0.336, 0.9701, 0.9039], ["O", 0.851, 0.6887, 0.5619], ["O", 0.0718, 0.6682, 0.7373], ["O", 0.2854, 0.928, 0.9647], ["O", 0.4472, 0.9361, 0.7601], ["O", 0.4554, 0.6923, 0.7596], ["Zr", 0.419, 0.2679, 0.6128], ["La", 0.265, 0.6959, 0.7102], ["La", 0.9373, 0.8845, 0.9116], ["O", 0.1095, 0.592, 0.5675], ["O", 0.3857, 0.1353, 0.5626], ["O", 0.6109, 0.3868, 0.7101], ["O", 0.1057, 0.3909, 0.7806], ["O", 0.3247, 0.4903, 0.7351], ["O", 0.7372, 0.0338, 0.9552], ["O", 0.5522, 0.0427, 0.6912], ["Zr", 0.2052, 0.2711, 0.8074], ["O", 0.5912, 0.2244, 0.6286], ["O", 0.1206, 0.1032, 0.9823], ["Zr", 0.9371, 0.423, 0.6512], ["O", 0.6358, 0.623, 0.9867], ["Zr", 0.601, 0.517, 0.6572], ["Zr", 0.5851, 0.804, 0.8915], ["Zr", 0.4323, 0.5078, 0.787], ["O", 0.9698, 0.0031, 0.7788], ["O", 0.2453, 0.549, 0.9562], ["O", 0.8605, 0.3653, 0.4535]]}, "definitions": "The barrier for holes is the channel's valence edge less the insulator's, and that for electrons is the insulator's conduction edge less the channel's. By our own rule, the glass's valence edge passes over one filled level for every 20 anions, which in oxides usually puts it 0.2 to 0.7 eV under the highest, and with nitrogen can put it further. Its conduction edge passes over up to as many empty levels that are spread over fewer than ten atoms.", "run_times": ["r²SCAN and HSE06 on the channel's crystal in our DFT code (8 atoms): 26 s on 16 vCPUs (Intel Xeon).", "melt, quench and vibrations of the glass with PET-MAD, 6 runs (97 atoms): 1,274 to 2,112 s each on 4 vCPUs (AMD EPYC, Intel Xeon).", "r²SCAN relaxation of the glass in our DFT code, 6 runs (97 atoms): 145 to 419 s each on 16 vCPUs (AMD EPYC).", "levels of the glass in our DFT code, once with HSE06 and twice with dielectric-dependent PBE0, 6 runs (97 atoms): 240 to 477 s each on 16 vCPUs (AMD EPYC, Intel Xeon).", "melt and quench of the insulator on the channel with PET-MAD, 10 runs (218 atoms): 539 to 1,096 s each on 16 vCPUs (AMD EPYC, Intel Xeon).", "r²SCAN relaxation of the stack in our DFT code, 10 runs (218 atoms): 180 to 417 s each on 16 vCPUs (AMD EPYC, Intel Xeon)."]}